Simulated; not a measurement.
{"formula": "VO2", "space_group": "Pbca", "property": "Bader charges", "method": {"name": "r²SCAN+U (U = 1 eV on V), with Bader's analysis of the density", "program": "our DFT code", "known_error": "In our tests on over 100 crystals, our DFT code's and VASP's mean charges of an element differed by 0.01 e in the median, and by about 0.3 e at most, in perchlorates, where our DFT code's match a calculation with all the electrons."}, "notes": ["Sites are numbered by element in the order of the structure's list, and are given only where an element's atoms differ by 0.05 e or more.", "A Bader charge is not an oxidation state: in a salt it's usually smaller, and in an alloy it also counts how the atoms share the space.", "Our own script averages the atoms' charges, and gives any maximum of the density on a bond between two like atoms of a non-metal or metalloid to those atoms.", "The remaining notes are on the crystal's structure and ground state.", "A real form can lie above another if it is made at high pressure or temperature. DFT can also misrank two forms, as r²SCAN puts rutile above anatase, and hcp Co above bcc.", "r²SCAN+U can choose the wrong magnetic order, or give one to a crystal that really has none.", "A U can give moments to a compound with one d electron that really has none, as it does the metal SrVO₃, and VO₂, whose ions really pair."], "structure": {"cell": {"a": 5.109, "b": 9.061, "c": 5.32}, "sites": [["V", "8c", 0.1469, 0.129, 0.0916], ["O", "8c", 0.0299, 0.7267, 0.1196], ["O", "8c", 0.1925, 0.5071, 0.3641]], "relaxed_in": "r²SCAN+U (U = 1 eV on V)", "starting_structure": "a calculated one from the Materials Project"}, "values": {"mean_charges_e": {"V": 2.22, "O": -1.11}, "charges_of_unlike_sites_e": {"O1": -1.15, "O2": -1.07}, "mean_basin_volumes_Å3": {"V": 6.9, "O": 11.9}}, "ground_state": {"method": "r²SCAN+U", "program": "our DFT code", "energy_above_hull_meV_per_atom": 6, "magnetic_order": "ferromagnetic"}, "notes_on_the_results": {"notes": ["The remaining notes are on the crystal's structure and ground state.", "The crystal lies 6 meV per atom above another structure of this formula, one from our own calculations in space group P2_1/c.", "The gap depends on the magnetic order: on the k-points of the final runs in r²SCAN+U, an order with opposed spins at +15.6 meV per V has a gap about 0.6 eV wider than the given order's."]}, "run_times": {"this_property": ["Our DFT code, r²SCAN+U single point with Bader charges (24 atoms, 180 k-points, spin-polarised): 32 s on 16 vCPUs (AMD EPYC)."]}}